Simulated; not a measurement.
{"formula": "La5AgTi2O7S5", "space_group": "Pnma", "property": "band gap", "method": {"name": "HSE06, without phonons or spin–orbit coupling, but for the values that name the coupling", "program": "dft", "known_error": "In our tests on 25 oxides of early transition metals to which it gave 2 to 4 eV, HSE06 missed the measured gap, mostly an edge of absorption, by 0.4 eV on average, and was usually too wide."}, "notes": ["HSE06's band edges were sought on its k-mesh, at points where the ground state's bands lie at or near their edges, and where its own levels pointed to a narrower gap. So a place that symmetry doesn't fix is usually taken from those bands, and is only rough.", "Coordinates of k are in the reciprocal axes of the conventional cell."], "values": {"band_gap_eV": 2.71, "gap_type": "indirect, but nearly direct", "valence_top_at": "Γ", "conduction_bottom_at": "near k = (0.5, 0.14, 0)", "least_direct_gap_eV": 2.74, "least_direct_gap_at": "Γ", "band_gap_with_spin_orbit_eV": 2.7}, "measured": ["Measured: band gap 2.2 eV."], "structure": {"cell": {"a": 19.598, "b": 3.969, "c": 18.456}, "sites": [["Ag", "4c", 0.137, 0.25, 0.1528], ["La", "4c", 0.0399, 0.25, 0.8039], ["La", "4c", 0.1822, 0.25, 0.4705], ["La", "4c", 0.309, 0.25, 0.2147], ["La", "4c", 0.3934, 0.25, 0.4978], ["La", "4c", 0.4884, 0.25, 0.1229], ["Ti", "4c", 0.1968, 0.25, 0.886], ["Ti", "4c", 0.3773, 0.25, 0.8314], ["O", "4c", 0.107, 0.25, 0.9229], ["O", "4c", 0.1192, 0.25, 0.3463], ["O", "4c", 0.1708, 0.25, 0.7921], ["O", "4c", 0.2946, 0.25, 0.8936], ["O", "4c", 0.3001, 0.25, 0.401], ["O", "4c", 0.4287, 0.25, 0.2463], ["O", "4c", 0.4691, 0.25, 0.8061], ["S", "4c", 0.0254, 0.25, 0.0894], ["S", "4c", 0.129, 0.25, 0.62], ["S", "4c", 0.2199, 0.25, 0.0415], ["S", "4c", 0.3167, 0.25, 0.7211], ["S", "4c", 0.432, 0.25, 0.9669]], "relaxed_in": "r²SCAN", "starting_structure": "a measured one from the Crystallography Open Database"}, "ground_state": {"method": "r²SCAN", "program": "dft", "energy_above_hull_meV_per_atom": 0, "band_gap_eV": 1.9, "magnetic_order": "none"}, "notes_on_the_results": {"notes": ["At their nearest, the two edges' k-points lie 0.27 Å⁻¹ apart.", "The gap with spin–orbit coupling is HSE06's, less the 0.01 eV that the coupling takes from the gap in r²SCAN on this structure."]}, "run_times": {"this_property": ["HSE06 single point with band energies (80 atoms, 5 k-points, bands at 1 k-point): 55 s on 32 vCPUs (AMD EPYC).", "r²SCAN+SOC single point with band energies (80 atoms, 8 k-points, with a search for the band edges over many further k-points): 3.4 min on 16 vCPUs (AMD EPYC).", "Together these used 84 vCPU-minutes.", "Of these, the runs added for a study of the band edges with spin–orbit coupling (methods run: r²SCAN+SOC) used 54 vCPU-minutes.", "A calculation may also rest on runs that weren't added for it."]}}